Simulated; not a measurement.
{"formula": "Sc1.25Gd0.75O3", "space_group": "Ia-3", "property": "random alloy", "of": {"alloy": "(Sc1-xGdx)2O3", "x": 0.375}, "method": {"name": "r²SCAN on a special quasirandom cell of 40 atoms, at 0 K and without the entropy of mixing; the gap is HSE06's without spin–orbit coupling, from that cell's highest filled level to its lowest empty one", "program": "The DFT code, and icet 4.0 for the arrangement"}, "notes": ["The gap is that of one small arrangement, whose outermost levels may lie on a few atoms, so it can differ in a larger cell.", "r²SCAN can choose the wrong magnetic order for an end member, or give one to a crystal that really has none.", "The distances are means over each shared site's 6 nearest atoms.", "Gd is spread evenly over 2 kinds of site, though real atoms may prefer one.", "The formation energy is relative to ferromagnetic hcp Gd, hcp Sc (ferromagnetic in r²SCAN, unlike the real metal; the moments lower it by about 40 meV per atom) and O₂ molecules.", "Our list of phases has no other structure of this formula, so none was compared."], "structure": {"cell": {"a": 10.203}, "sites": [[{"Sc": 0.625, "Gd": 0.375}, "8a", 0, 0, 0], [{"Sc": 0.625, "Gd": 0.375}, "24d", 0.2838, 0, 0.25], ["O", "48e", 0.0962, 0.1404, 0.6295]], "relaxed_in": "r²SCAN", "starting_structure": "one between the relaxed Sc2O3 and Gd2O3, both begun in the structure of Sc2O3, which is a measured one from the Crystallography Open Database"}, "values": {"band_gap_eV": 5.53, "mixing_energy_meV_per_atom": 43.1, "interaction_parameter_eV_per_shared_site": 0.46, "formation_energy_eV_per_atom": -3.763, "net_spin_moment_μB_per_atom": null, "mean_sizes_of_spin_moments_in_atomic_spheres_μB": {"Gd": 6.82}, "density_g_per_cm3": 5.56, "volume_Å3_per_atom": 13.27, "volume_above_vegards_law_percent": 0.1, "mean_nearest_neighbour_distances_Å": {"Sc–O": 2.15, "Gd–O": 2.29}}, "ground_state": {"method": "r²SCAN", "program": "dft", "energy_above_hull_meV_per_atom": 51}, "notes_on_the_results": {"notes": ["Among measured and predicted phases the hull is of GdScO3 (Pnma) and Sc2O3 (Ia-3), and lies 8 meV per atom below the end members in this structure, from which the mixing energy is taken.", "The cell's spins were started in the ferrimagnetic order that was found for Gd2O3. No other start was tried, so a lower state may exist, and a real alloy's spins may be disordered. The mixing energy is taken from each end member's own lowest state, which for Sc2O3 has no moments.", "The cell's net moment of 0.35 μB per atom doesn't count as a value, since it depends on how this one arrangement shares the atoms between the two directions of spin.", "The structure is the supercell's average, in Sc2O3's symmetry, and the atoms lie up to 0.24 Å from its sites. A learned potential took the relaxation's first steps, and DFT finished it."], "on_the_method": {"known_error": "In our tests on crystals other than halides to which it gave 4 to 6 eV, HSE06 missed 14 measured band gaps by 0.4 eV on average, nearly always too narrow, and 28 edges of absorption by as much, either way."}}, "run_times": {"this_property": ["The learned potential PET-MAD, first guess at the structure, which DFT may not use (40 atoms): 12 s on 4 vCPUs (AMD EPYC).", "r²SCAN single point, 2 runs (40 atoms, spin-polarised): 25 s (3×3×3 k-mesh) and 75 s (16 k-points, light settings) on 4 vCPUs.", "r²SCAN single point, 60 runs: from 10 s (40 atoms, 5×5×5 k-mesh) to 8.6 min (80 atoms, 2×2×2 k-mesh, spin-polarised, light settings) on 16 vCPUs, summing to 93 min.", "r²SCAN relaxation, 3 runs (40 atoms, 3×3×3 k-mesh): from 12 s (4 steps) to 4.0 min (spin-polarised, 5 steps) on 16 vCPUs, summing to 7.1 min.", "r²SCAN single point with band energies, 5 runs (40 atoms): from 8 s (3×3×3 k-mesh, bands at 25 k-points) to 9.7 min (96 k-points, bands at 121 k-points, spin-polarised) on 16 vCPUs, summing to 25 min.", "r²SCAN single point with band energies (40 atoms, 3×3×3 k-mesh, bands at 2 k-points): 10 s on 4 vCPUs (AMD EPYC).", "The learned potential PET-OMat, first guess at the structure, which DFT may not use (40 atoms): 8 s on 4 vCPUs (Intel Xeon).", "The learned potential PET-OMat, relaxations of the shaken end members, with the choice of their supercell (40 atoms): 21 s on 4 vCPUs (Intel Xeon).", "icet and the learned potential PET-OMat, search for a special quasirandom structure, and its relaxation to start DFT from (40 atoms): 26 s on 4 vCPUs (Intel Xeon).", "HSE06 single point with band energies (40 atoms, 18 k-points, bands at 3 k-points, spin-polarised): 18 min on 32 vCPUs (AMD EPYC).", "Together these used 43 vCPU-hours.", "Its runs, timed or not, include those on its pure end members."]}}